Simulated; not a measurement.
{"formula": "Sc2(CN2)3", "space_group": "R-3c", "property": "point defect", "of": {"defect": "Zn on Sc's site"}, "method": {"name": "r²SCAN supercell at one k-point, searched from several starting structures in PBEsol, corrected for its size, and set against HSE06's band edges", "program": "VASP 6.6.1, with our DFT code for the band edges and the permittivity, and pydefect 0.10.1 for the correction", "known_error": "Twenty-four acceptors' levels were 0.26 eV from measured ones on average, and mostly too deep, and localised holes were up to 0.8 eV too deep; formation energies were 0.5 eV off for Schottky and Frenkel pairs, nearly all in halides, and a like calculation of neutral oxygen vacancies was 0.8 eV off."}, "notes": ["Charges from +3 to −1 were calculated, in a supercell of 66 atoms whose images lie 10.2 Å apart. There, at one mean-value k-point, away from Γ, VASP relaxed 14 defect structures with PBEsol, and then, with r²SCAN, the best at each charge that the defect held. A relaxation stops, often at its first step in the second functional, once it is predicted to gain under 4 meV more in the first or 8 meV in the second, and that gain is counted. One that runs out of steps may have up to 50 meV left. The size correction (after Kumagai and Oba) uses a static permittivity of 7.6 to 18.4 by axis.", "The remaining notes are on the crystal's structure and ground state.", "The gap in r²SCAN is typically 20 to 30% too narrow, by our tests."], "caution": "Some of these results are doubtful; see the notes after them.", "structure": {"cell": {"a": 5.958, "c": 28.96}, "sites": [["Sc", "12c", 0, 0, 0.1649], ["C", "18e", 0.3026, 0, 0.25], ["N", "36f", 0.0011, 0.4021, 0.957]], "relaxed_in": "r²SCAN", "starting_structure": "a calculated one from the Materials Project"}, "values": {"host_band_gap_eV": 4.67, "stable_charges": [0, -1], "further_charges_may_be_stable": true, "transition_levels": [{"charges": "0/-1", "above_valence_band_eV": 1.01, "below_conduction_band_eV": 3.66, "kind": "hole localised at the defect"}], "formation_energy_with_fermi_level_at_valence_band_top_eV": {"0": 2.54, "-1": 3.56}, "formation_energy_with_fermi_level_in_mid_gap_eV": 1.22, "growth_for_these_energies": {"chemical_potentials_from_elements_at_0_K_eV": {"Zn": -0.2, "Sc": -4.16}, "in_equilibrium_with": ["elemental C", "solid ScN from the Materials Project", "solid ZnCN₂ from the Materials Project"]}, "unpaired_electrons": {"0": 1, "-1": 0}, "capture_of_a_carrier": {"charge_before": 0, "captures": "electron", "zero_phonon_line_eV": 3.66, "relaxation_energy_eV": 0.77, "mean_phonon_energy_meV": 62, "huang_rhys_factor": 12.5, "classical_barrier_to_nonradiative_capture_eV": 2.7, "emission_peak_if_radiative_eV": 2.88, "emission_width_at_300_K_eV": 0.56}}, "ground_state": {"method": "r²SCAN", "program": "our DFT code", "energy_above_hull_meV_per_atom": 0, "magnetic_order": "none"}, "notes_on_the_results": {"notes": ["Aligned by the mean electrostatic potential, HSE06's valence-band top lies 0.46 eV below r²SCAN's, and its conduction-band bottom 0.50 eV above r²SCAN's, whose gap is 3.71 eV with the supercell's settings. Unless it is said below, a deep level stays put while those edges move, so its depth changes by that edge's shift.", "At the level (0/−1) the hole is localised on and around one N (one with 1 C, 1 Sc and 1 Zn neighbours). Its energy is taken from the orbital that it empties, in the distorted cell with that orbital filled, since r²SCAN would spread it out, and moves with the valence-band top from r²SCAN to HSE06. It isn't known whether the defect can turn positive, since no starting structure put a second hole into the first one's distortion.", "At a charge of −1, it has 6 N at 2.13 to 2.25 Å, where Sc had 6 N at 2.18 to 2.23 Å. At a charge of 0 the defect has the localised hole. 36% of its orbital is on one N, with 33% on another N nearby. The first N's bond to C, of 1.22 Å, hardly changes, its bond to Sc, of 2.15 Å, lengthens by 0.05 Å, and its bond to Zn, of 2.24 Å, lengthens by 0.53 Å. The N moves 0.37 Å relative to those neighbours.", "By these energies the crystal can't form from N₂ at 1000 K and 1 bar (−1.03 eV for N), so the growth that needs the least of that gas is taken, whether or not it is the best.", "At a charge of 0 the defect can capture an electron from the conduction-band bottom, which frees 3.66 eV. The atoms then move, by 3.2 amu^½ Å in mass-weighted distance, and give 0.77 eV to phonons, so the emission peaks at 2.88 eV. Of that relaxation, 0.28 eV is the correction for the cell's size, mostly for the ions' polarisation beyond it. The motion and its forces are only those within the cell. By the forces that set off that motion, the phonons' mean energy is 62 meV, and so the Huang–Rhys factor is 12. That makes the band 0.51 eV wide at half its height in the cold, and 0.56 eV at 300 K. The two states' parabolas cross 2.7 eV up, which is the classical barrier to capture without light. Any error in HSE06's gap passes into these energies. Stiff modes rule the phonons' mean energy, so the Huang–Rhys factor is a lower bound. The electron is taken from its band's edge, though by this method it first traps itself in this crystal, by 0.16 eV, which would lower the zero-phonon line by as much. In our tests in GaN, this method's emission peaks were 0.15 to 0.9 eV too low.", "At a charge of +1, r²SCAN's own state would be stable. It is left out, since this method can't put a further hole's energy on the same footing as the trapped first one's, so the defect may well turn positive.", "These further numbers aren't settled. A state at a charge of +1 isn't counted, since this method can't put a further, loosely held hole on the same footing as the trapped first one. If it is counted, then by r²SCAN's own states, at +3, +2, +1, 0 and −1, without the trapped one, (+1/0) lies 0.58 eV above the valence-band top.", "By this method a hole also traps itself in the perfect crystal, by 0.42 eV, so no more than the rest of its depth binds it to the defect.", "With the Fermi level less than 1.11 eV below the conduction-band bottom its energy is below zero, so it would form until it had pushed the Fermi level back.", "Only the nearest neighbours are listed, so longer bonds may be left out. HSE06 often makes so wide a gap too narrow, by a few tenths of an eV or, in the widest, by over 2 eV, so levels may lie further from one edge or both than is given, and one just inside the true gap may be missed. The edges' error also passes into the formation energies of charged states, and of those with a shallow or localised carrier."]}, "run_times": {"this_property": ["Our DFT code, r²SCAN single point (22 atoms, 32 k-points): 6 s on 4 vCPUs (AMD EPYC 9R45).", "Our DFT code, HSE06 single point with band energies (22 atoms, 25 k-points, bands at 6 k-points): 93 s on 16 vCPUs (AMD EPYC).", "Our DFT code, r²SCAN single point with band energies (22 atoms, 64 k-points, bands at 4 k-points): 9 s on 4 vCPUs (AMD EPYC).", "Our DFT code, r²SCAN DFPT Γ-point phonons, permittivity and Born charges with their ground state (22 atoms, 32 k-points, further k-points of its own for the field's response): 82 s on 4 vCPUs (Intel Xeon 6975P-C).", "pydefect, finite-size charge corrections, 20 runs: 2 to 5 s each on 4 vCPUs (AMD EPYC), summing to 62 s.", "Its runs, timed or not, include those on the perfect crystal, and any on an element, but not those behind its hull of competing phases."]}}